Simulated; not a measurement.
{"formula": "CsLaCuCl5", "space_group": "C2/c", "property": "relaxed structure and formation energy", "method": {"name": "r²SCAN+rVV10", "program": "dft"}, "notes": ["A learned potential took the relaxation's first steps, and DFT finished it. No distortion of lower symmetry was looked for, except any that an order of spins or orbitals brings, so the crystal may be unstable against one.", "The hull is built from a list of measured and predicted phases of these elements, in the same method. Most of those were relaxed by a learned potential and then loosely by DFT, which in a few left the potential's cell as it was.", "In our tests the cohesive energies of 22 transition metals missed by 0.4 eV per atom on average, and a compound carries its elements' errors in proportion.", "A label such as Cl1 counts that element's sites, in the structure's order.", "The formation energy is relative to bcc Cs, double hcp La, fcc Cu and Cl₂ molecules.", "Our list of phases has no other structure of this formula, so none was compared.", "r²SCAN binds monovalent Cu in halides too weakly against divalent Cu and the metal, by 0.3 to 0.5 eV for each Cu atom in our tests against measurement. So it makes the real CuCl, CuBr and CuI unstable, and halides with less Cu too stable.", "r²SCAN+rVV10 puts Cu's and Ag's filled d levels too high, so such a compound's gap is typically 1 to 2 eV too narrow, and can close."], "structure": {"cell": {"a": 8.931, "b": 12.105, "c": 10.185, "beta": 110.52}, "sites": [["Cs", "4e", 0, 0.3608, 0.25], ["La", "4a", 0, 0, 0], ["Cu", "4e", 0, 0.6878, 0.25], ["Cl", "4e", 0, 0.0879, 0.25], ["Cl", "8f", 0.1081, 0.2071, 0.6146], ["Cl", "8f", 0.1897, 0.4145, 0.9269]], "relaxed_in": "r²SCAN+rVV10", "before_relaxation": {"source": "a calculated one from the Alexandria database", "space_group": "C2/c", "cell": {"a": 9.266, "b": 12.38, "c": 10.526, "beta": 112.84}, "sites": [["Cs", "4e", 0, 0.3491, 0.25], ["La", "4a", 0, 0, 0], ["Cu", "4e", 0, 0.6893, 0.25], ["Cl", "4e", 0, 0.0764, 0.25], ["Cl", "8f", 0.0965, 0.2053, 0.6138], ["Cl", "8f", 0.1927, 0.4227, 0.9109]]}}, "values": {"formation_energy_eV_per_atom": -2.096, "energy_above_hull_meV_per_atom": 107, "cohesive_energy_eV_per_atom": 4.06, "band_gap_eV": 2.52, "gap_is_direct": true, "least_direct_gap_eV": 2.52, "density_g_per_cm3": 3.3, "volume_Å3_per_atom": 32.23, "magnetic_order": "none", "dimensions_of_bonding": 3, "is_polar": false, "nearest_neighbours_Å": {"Cu–Cl": 2.32, "La–Cl": 2.76, "Cs–Cl": 3.3}, "neighbours": {"Cs": "9 Cl (5 at 3.30 to 3.38 and 4 at 3.96 to 4.25 Å) and 1 Cu at 3.96 Å [2 more Cl at 5.05 Å]", "La": "6 Cl (2 at 2.76, 2 at 2.79 and 2 at 2.80 Å) [LaCl₆ octahedron, angles 86 to 94°]", "Cu": "4 Cl (2 at 2.32 and 2 at 2.35 Å) [CuCl₄ tetrahedron, angles 100 to 116°]", "Cl1": "2 La at 2.76 Å (135° apart) and 1 Cs at 3.30 Å", "Cl2": "1 Cu at 2.32 Å, 1 La at 2.79 Å and 2 Cs at 3.38 and 3.96 Å", "Cl3": "1 Cu at 2.35 Å, 1 La at 2.80 Å and 2 Cs at 3.37 and 4.25 Å"}, "lowest_mixture_of_other_formulas": [{"formula": "LaCl3", "space_group": "P6_3/m", "share_of_atoms": 0.375, "formation_energy_eV_per_atom": -2.871, "structure_is_from": "the Materials Project"}, {"formula": "CsCu2Cl3", "space_group": "P-1", "share_of_atoms": 0.375, "formation_energy_eV_per_atom": -1.24, "structure_is_by_analogy": true}, {"formula": "Cs2LaCl5", "space_group": "Pnma", "share_of_atoms": 0.25, "formation_energy_eV_per_atom": -2.646, "structure_is_from": "the Materials Project"}], "energy_above_that_mixture_meV_per_atom": 107}, "notes_on_the_results": {"notes": ["Through its 6 Cl, La shares corners with 2 La (La–Cl–La 135°) and 4 Cu. Through its 4 Cl, Cu shares corners with 4 La. That count leaves out Cs.", "The CsCu₂Cl₃ in the mixture lies 31 meV per atom below a measured form, which is in space group Cmcm (COD 7246301).", "No moments survive from a start with parallel spins.", "The band gap is direct, at Γ."], "on_the_method": {"known_error": "On compounds with a large volume per atom in our tests, it missed measured formation enthalpies by 0.06 eV per atom and volumes by 1.7% on average. Its competing phases and elements may have used any of our builds. Put on one zero, their energies agreed within 0.13 meV per atom in nine of ten, but about one magnetic run in fifty ended in another state."}}, "run_times": {"relaxation_and_ground_state": ["The learned potential PET-MAD, first guess at the structure, which DFT may not use (16 atoms): 15 s on 4 vCPUs (AMD EPYC).", "r²SCAN+rVV10 single point, 2 runs (16 atoms): 8 s (3×3×3 k-mesh, spin-polarised) and 13 s (84 k-points) on 16 vCPUs (Intel Xeon).", "r²SCAN+rVV10 relaxation (16 atoms, 3×3×3 k-mesh, 6 steps): 15 s on 16 vCPUs (Intel Xeon).", "r²SCAN+rVV10 single point with band energies, 2 runs (16 atoms, 3×3×3 k-mesh): 14 s (bands at 32 k-points) and 15 s (bands at 55 k-points) on 16 vCPUs (Intel Xeon).", "Together these used 18 vCPU-minutes."]}}